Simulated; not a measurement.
{"reaction": "Pb(OiPr)2 → Pb(OH)(OiPr) + propene", "what": "Loss of an alkene from OiPr in diisopropoxolead, in the gas", "ligands": {"OiPr": "isopropoxo", "OH": "hydroxo"}, "about": "Each species is calculated as one uncharged molecule in vacuum, in its lowest form found, whatever its form in a real solid, liquid or vapour. Molecules are chosen to fill series, and some have never been made.", "series": ["Loss of an alkene from OiPr in M(OiPr)2, in the gas", "Loss of an alkene from X in PbX2, in the gas"], "method": {"program": "The DFT code, in Gaussian basis sets, with all electrons and scalar relativity (X2C).", "structures": "Shapes, conformers and spins were searched with the learned potential OrbMol-v2. The lowest few of each spin were then relaxed in PBE0-D3(BJ), which also gave the harmonic vibrations. That used x2c-TZVPPall on C and H, and the energies' basis on other atoms.", "energies": "Single points on those structures, each with a search for lower electronic states, in x2c-TZVPPall (quadruple zeta from K on) with added diffuse functions, and with no counterpoise correction. Open shells are unrestricted, and so is a singlet where that lowers it. Each species has the spin that is lowest in ωB97M-V, which is the main method. ωB97M(2) is a double hybrid.", "CCSD(T)": "On restricted Hartree–Fock orbitals, in x2c-TZVPPall, plus MP2's change on going to x2c-QZVPPall with added diffuse functions. Hf to Hg instead have cc-pwCVTZ-PP and cc-pwCVQZ-PP, with core potentials. The valence is correlated, with any shells just under it, and the rest is frozen. It isn't extrapolated to a complete basis.", "thermal_terms": "An ideal gas at 1 bar, of rigid rotors with PBE0-D3(BJ)'s unscaled harmonic vibrations. The entropy of modes under about 100 cm⁻¹ is damped by Grimme's formula. Only one conformer counts, so entropies and free energies of floppy molecules are rough. All the methods share these terms, and the spin–orbit shift.", "charges_and_bond_orders": "Intrinsic charges and spin populations come from the DFT code's own form of intrinsic atomic orbitals, and bond orders are Wiberg–Mayer indices in similar orbitals.", "spin_orbit_coupling": "Its shift is that of self-consistent two-component PBE0, in a triple-zeta basis with spin–orbit core potentials on heavy atoms. A light degenerate radical has its first-order lowering instead, and a free F, Cl or Br atom has its hydride's shift plus that lowering (an atom's from the DFT code's built-in PBE atom)."}, "check_against_measurements": "This kind of step is unchecked, as the check had no such case. On 16 measured enthalpies of reductive elimination (of H2, CH4, SiH4 or a halogen, mostly from groups 13 and 14), ωB97M-V is off by a mean of 11 kJ/mol (3.7%), and passes the marks that were set beforehand.", "check_of_the_search": "Of 139 random reactions that were searched again, with 2.5 times the effort and other random starts, 0 of 263 species and 2 of 32 saddles came out over 4 kJ/mol lower. The largest fall in a barrier was 41 kJ/mol (13%). The reaction enthalpies moved by a mean of 0.1 kJ/mol (0.04%). That leaves out 1 whose repeat hadn't ended.", "products_less_reactants": {"enthalpy_at_298_K_kJ_per_mol": {"ωB97M-V": 57.4, "PBE0-D3(BJ)": 66.9, "r²SCAN-D4": 63.5, "ωB97M(2)": 62.3, "CCSD(T)": 57.9}, "agreement": "The 5 values agree on its sign. They span 10 kJ/mol, or 17% of ωB97M-V's.", "its_parts_kJ_per_mol": {"ωB97M-V electronic energy": 67.2, "spin–orbit shift": 1.0, "PBE0-D3(BJ) zero-point energy": -12.6, "heating to 298 K": 1.8}, "PBE0-D3(BJ)_entropy_at_298_K_J_per_mol_K": 179, "ωB97M-V_Gibbs_energy_at_1_bar_kJ_per_mol": {"298 K": 4, "500 K": -35, "700 K": -75}, "D3(BJ)_dispersion's_part_of_PBE0's_value_kJ_per_mol": 10.7}, "barrier": {"path": "One step, in the reactant's spin, in which a hydrogen moves from the alkyl group's second carbon to the ligand's donor atom, whose bond to that group breaks. No other mechanism was searched, and one may be faster.", "search": "It's the lowest found in 40 tries with the learned potential OrbMol-v2, refined in PBE0-D3(BJ). Only the potential's own saddle, which lies close by, was followed downhill to both sides.", "check_against_measurements": "This kind of step is unchecked, as the check had no such case. A check on 9 measured activation energies (of β-hydride elimination from alkyls of B, Al and Ga, and of the decay of SiH4, Si2H6 and GeH4) missed its marks, as only 5 gave a saddle in PBE0. With ωB97M-V added for such saddles, 9 of the same cases give one, and ωB97M-V is off by a mean of 10 kJ/mol (6.3%), and most on Si2H6, whose saddle lies under its products. Its changes between like molecules are 83% off, and too few are clear for a verdict.", "from_the_separate_reactants_to_the_saddle_without_tunnelling": {"enthalpy_at_298_K_kJ_per_mol": {"ωB97M-V": 251.7, "PBE0-D3(BJ)": 242.7, "r²SCAN-D4": 234.3, "ωB97M(2)": 254.5, "CCSD(T)": 253.3}, "agreement": "The 5 values agree on its sign. They span 20 kJ/mol, or 8% of ωB97M-V's.", "its_parts_kJ_per_mol": {"ωB97M-V electronic energy": 273.0, "spin–orbit shift": -1.8, "PBE0-D3(BJ) zero-point energy": -19.7, "heating to 298 K": 0.3}, "PBE0-D3(BJ)_entropy_at_298_K_J_per_mol_K": 0, "ωB97M-V_Gibbs_energy_at_1_bar_kJ_per_mol": {"298 K": 252, "500 K": 252, "700 K": 251}, "D3(BJ)_dispersion's_part_of_PBE0's_value_kJ_per_mol": -2.8}, "saddle_in_PBE0-D3(BJ)": {"imaginary_wavenumber_cm⁻¹": 1378, "breaking": [{"bond": "C–H", "length_Å": 1.583, "order": 0.31}, {"bond": "O–C", "length_Å": 1.653, "order": 0.65}], "forming": [{"bond": "O–H", "length_Å": 1.119, "order": 0.51}], "moving_hydrogen's_intrinsic_charge_e": 0.33, "centre's_intrinsic_charge_e": 0.93, "atoms_Å": "Pb 0.000 0.000 0.000; C 2.645 2.341 0.474; C 2.307 1.847 1.853; C 3.302 1.101 2.583; O 1.240 0.600 1.665; H 3.183 1.569 -0.082; H 1.764 2.646 -0.098; H 3.303 3.210 0.550; H 1.698 2.548 2.422; H 3.372 1.263 3.652; H 4.245 0.910 2.081; H 2.109 0.136 2.195; C 0.480 -4.026 1.559; C 1.073 -2.662 1.265; C 2.499 -2.763 0.757; O 0.258 -2.025 0.301; H 1.063 -4.547 2.321; H 0.470 -4.634 0.652; H -0.547 -3.927 1.915; H 1.082 -2.078 2.196; H 2.520 -3.307 -0.190; H 3.134 -3.287 1.475; H 2.925 -1.769 0.603"}}, "rates": {"method": "Transition-state theory for this one path, with no tunnelling or recrossing. It's capped where the step or its reverse would outrun the collisions of hard spheres 5 Å across. It's the forward rate alone, in the high-pressure limit, so a small molecule at a reactor's pressure can be far slower, and a surface far faster. The rates aren't checked against measurements, and an error of 10 kJ/mol changes one 8-fold at 300 °C. The methods share their entropies, whose error can be tenfold too, and isn't in the spread.", "200 °C": {"log10_of_the_rate_per_s": {"ωB97M-V": -14.8, "PBE0-D3(BJ)": -13.8, "r²SCAN-D4": -12.9, "ωB97M(2)": -15.1, "CCSD(T)": -15.0}, "spread_across_methods_in_powers_of_ten": 2.2, "in_ωB97M-V": {"set_by": "the saddle", "ΔH_kJ_per_mol": 253, "log10_of_the_prefactor_of_exp(−ΔH/RT)_per_s": 13.1}}, "300 °C": {"log10_of_the_rate_per_s": {"ωB97M-V": -9.9, "PBE0-D3(BJ)": -9.0, "r²SCAN-D4": -8.3, "ωB97M(2)": -10.1, "CCSD(T)": -10.0}, "spread_across_methods_in_powers_of_ten": 1.8, "in_ωB97M-V": {"set_by": "the saddle", "ΔH_kJ_per_mol": 253, "log10_of_the_prefactor_of_exp(−ΔH/RT)_per_s": 13.2}}, "400 °C": {"log10_of_the_rate_per_s": {"ωB97M-V": -6.4, "PBE0-D3(BJ)": -5.7, "r²SCAN-D4": -5.0, "ωB97M(2)": -6.6, "CCSD(T)": -6.5}, "spread_across_methods_in_powers_of_ten": 1.6, "in_ωB97M-V": {"set_by": "the saddle", "ΔH_kJ_per_mol": 253, "log10_of_the_prefactor_of_exp(−ΔH/RT)_per_s": 13.3}}}, "species": [{"species": "Pb(OiPr)2", "name": "diisopropoxolead", "formula": "C6H14O2Pb", "spin": "singlet", "spins_tried": ["singlet", "triplet"], "starts_relaxed": {"by the learned potential": 38, "by DFT, until clearly higher": 6}, "in_PBE0-D3(BJ)": {"bonds_to_the_centre": [{"ligand": "OiPr", "count": 1, "distances_Å": {"Pb–O": 2.09}, "bond_order": 0.79, "relaxed_force_constant_N_per_m": 241, "ligand's_intrinsic_charge_e": -0.5}, {"ligand": "OiPr", "count": 1, "distances_Å": {"Pb–O": 2.067}, "bond_order": 0.86, "relaxed_force_constant_N_per_m": 258, "ligand's_intrinsic_charge_e": -0.47}], "angles_degrees": {"O–Pb–O": [94]}, "centre's_charge_e": {"intrinsic": 0.96, "Bader": 1.23}, "dipole_moment_D": 2.7, "highest_filled_level_eV": -7.11, "orbital_gap_eV": 5.07, "zero_point_energy_kJ_per_mol": 510.5, "entropy_at_298_K_J_per_mol_K": 487, "strongest_harmonic_infrared_bands_[cm⁻¹,km/mol]": [[996, 128], [1153, 214], [1162, 93], [3042, 97], [3126, 153]], "atoms_Å": "Pb 0.000 0.000 0.000; C 3.592 1.958 -0.119; C 2.472 1.644 0.857; C 2.949 1.715 2.297; O 1.971 0.357 0.595; H 4.389 1.220 -0.015; H 3.227 1.918 -1.147; H 4.010 2.951 0.061; H 1.685 2.409 0.725; H 2.129 1.499 2.984; H 3.349 2.704 2.534; H 3.734 0.973 2.462; C 1.091 -4.145 0.675; C 1.451 -2.740 0.230; C 2.360 -2.749 -0.987; O 0.251 -2.051 -0.060; H 1.986 -4.713 0.936; H 0.568 -4.670 -0.128; H 0.435 -4.112 1.545; H 1.985 -2.235 1.045; H 1.847 -3.212 -1.833; H 3.276 -3.310 -0.787; H 2.641 -1.729 -1.255"}}, {"species": "Pb(OH)(OiPr)", "name": "hydroxo(isopropoxo)lead", "formula": "C3H8O2Pb", "spin": "singlet", "spins_tried": ["singlet", "triplet"], "starts_relaxed": {"by the learned potential": 38, "by DFT, until clearly higher": 4}, "in_PBE0-D3(BJ)": {"bonds_to_the_centre": [{"ligand": "OH", "count": 1, "distances_Å": {"Pb–O": 2.086}, "bond_order": 0.84, "relaxed_force_constant_N_per_m": 247, "ligand's_intrinsic_charge_e": -0.5}, {"ligand": "OiPr", "count": 1, "distances_Å": {"Pb–O": 2.085}, "bond_order": 0.82, "relaxed_force_constant_N_per_m": 241, "ligand's_intrinsic_charge_e": -0.49}], "angles_degrees": {"O–Pb–O": [99]}, "centre's_charge_e": {"intrinsic": 0.99, "Bader": 1.26}, "dipole_moment_D": 1.31, "highest_filled_level_eV": -7.4, "orbital_gap_eV": 5.34, "zero_point_energy_kJ_per_mol": 288.6, "entropy_at_298_K_J_per_mol_K": 402, "strongest_harmonic_infrared_bands_[cm⁻¹,km/mol]": [[351, 80], [527, 102], [1005, 98], [1161, 143], [3128, 75]], "atoms_Å": "Pb 0.000 0.000 0.000; O 1.525 -0.656 1.263; H 2.239 -1.130 0.830; C 1.772 -2.871 -1.808; C 1.982 -1.379 -2.005; C 2.503 -1.067 -3.396; O 0.778 -0.682 -1.811; H 2.698 -3.427 -1.969; H 1.021 -3.234 -2.513; H 1.419 -3.083 -0.796; H 2.745 -1.041 -1.282; H 1.780 -1.399 -4.145; H 3.455 -1.570 -3.583; H 2.647 0.007 -3.516"}}, {"species": "propene", "name": "propene", "formula": "C3H6", "smiles": "C=CC", "spin": "singlet"}], "run_times": ["search over shapes, conformers and spins, with the learned potential OrbMol-v2, 3 runs (9 to 23 atoms): 18 to 219 s each on 4 vCPUs (AMD EPYC).", "PBE0-D3(BJ) relaxations and vibrations, in the DFT code, 2 runs (14 to 23 atoms): 406 to 1,089 s each on 8 vCPUs (AMD EPYC).", "single points in four functionals, with PBE0's charges and bond orders, in the DFT code, 3 runs (14 to 23 atoms): 116 to 420 s each on 8 vCPUs (AMD EPYC).", "PBE0-D3(BJ) relaxations and vibrations, in the DFT code (9 atoms): 12 s on 4 vCPUs (AMD EPYC).", "single points in four functionals, with PBE0's charges and bond orders, in the DFT code (9 atoms): 27 s on 4 vCPUs (AMD EPYC).", "PBE0 single points without and with spin–orbit coupling, in the DFT code, 2 runs (23 atoms): 18 to 28 s each on 8 vCPUs (AMD EPYC).", "CCSD(T) in a triple-zeta basis, and MP2 in a quadruple-zeta one, in the DFT code, 2 runs (23 atoms): 23 to 25 s each on one H200.", "PBE0 single points without and with spin–orbit coupling, in the DFT code, 2 runs (9 to 14 atoms): 4 to 14 s each on 4 vCPUs (AMD EPYC).", "CCSD(T) in a triple-zeta basis, and MP2 in a quadruple-zeta one, in the DFT code (14 atoms): 163 s on 16 vCPUs (Intel Xeon).", "CCSD(T) in a triple-zeta basis, and MP2 in a quadruple-zeta one, in the DFT code (9 atoms): 7 s on 8 vCPUs (AMD EPYC).", "search for the saddle point, with the learned potential OrbMol-v2 (23 atoms): 450 s on 4 vCPUs (AMD EPYC).", "PBE0-D3(BJ) saddle search and vibrations, in the DFT code (23 atoms): 296 s on 8 vCPUs (AMD EPYC)."]}